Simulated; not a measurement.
{"material": "β-In₀.₂₅Ga₁.₇₅O₃/β-AlIn₀.₂₅Ga₀.₇₅O₃ on β-Ga₂O₃(001)", "family": "junctions of β-Ga₂O₃'s alloys", "design": {"substrate": "beta-Ga2O3", "face": "001", "first": "beta-In0.25Ga1.75O3", "second": "beta-AlIn0.25Ga0.75O3"}, "junction": "β-In₀.₂₅Ga₁.₇₅O₃/β-AlIn₀.₂₅Ga₀.₇₅O₃ on β-Ga₂O₃(001)", "structure": "β-gallia", "substrate": "β-Ga₂O₃", "face": "(001)", "method": {"program": "dft", "version": "0.2.0 for most permittivities and relaxations of superlattices", "settings": "PAW at 520 eV. Each layer is relaxed in r²SCAN as a strained bulk crystal. Its band edges are those of a dielectric-dependent hybrid, which is PBE0 with its share of exact exchange set once to the inverse of the layer's electronic permittivity in r²SCAN. r²SCAN adds the shifts from a finer k-mesh and from spin–orbit coupling. The potentials at the atoms of an r²SCAN superlattice line up the two layers, whose middles are held while the interfaces relax, and the barriers are the mean of its two interfaces'."}, "check_against_measurements": {"summary": "The barrier for electrons was compared with 10 measured junctions of β-(Al,Ga)₂O₃ on β-Ga₂O₃ (Bhuiyan et al., 2020, 2021 and 2023; Wakabayashi et al., 2018), each a valence offset from photoemission plus measured gaps, with up to 52% Al, which was rounded to eighths. Its mean error was 0.07 eV in a value and 0.12 eV in a change between two junctions, but nine of the ten come from one laboratory and are uncertain by 0.15 to 0.2 eV, and four are on (100), which isn't offered here since its calculated value depends by up to 0.2 eV on where the alloy's cell is cut. The barrier for holes, on which the type of alignment rests, failed its check, and the face's effect, alloys with In or more Al, other substrates and the gaps are unchecked.", "properties": {"barrier for electrons": {"bar": "met", "least_change_taken_as_resolved": "0.2 eV"}}, "failed": {"barrier for holes": "an error in a change of 0.133 eV, against a bar of 0.06 and 0.125 for predicting no change"}}, "warnings": "An alloy is one small ordered cell, the interfaces are undoped, and the atoms don't vibrate. Whether a layer could be grown, or would relax its strain, separate or take another structure, is untested.", "definitions": "The barrier for electrons is the second layer's conduction edge less the first's, and that for holes is the first's valence edge less the second's. Of the four methods, the last is the result, and the only one that the check against measurements speaks of. The substrate only sets the lattice in the plane. Strain is positive under tension, against a lattice that in an alloy is interpolated linearly between calculated ones.", "barriers_from_the_first_layer_into_the_second_eV": {"r²SCAN": {"electrons": 0.638, "holes": -0.096}, "HSE06": {"electrons": 0.584, "holes": -0.071}, "dielectric-dependent hybrid": {"electrons": 0.701, "holes": 0.142}, "that hybrid with spin–orbit coupling": {"electrons": 0.701, "holes": 0.143}}, "calculated_alignment": "straddling (type I)", "layers": [{"material": "β-In₀.₂₅Ga₁.₇₅O₃", "is_an_ordered_model_of_an_alloy": true, "strains_along_the_cell_vectors_in_the_plane_percent": [-1.46, -1.52], "principal_strains_in_the_plane_percent": [-1.52, -1.46], "strain_along_the_growth_percent": 1.17, "mean_bonds_A": {"In–O": 2.132, "Ga–O": 1.998, "Ga–O in tetrahedra": 1.841}, "electronic_permittivity_r2scan": 3.8, "share_of_exact_exchange": 0.263, "orbitals_of_the_edges_r2scan": {"valence": {"O 2p": 0.981, "Ga 4p": 0.006, "Ga 3d": 0.006}, "conduction": {"O 2s": 0.312, "O 2p": 0.015, "In 5s": 0.109, "Ga 4s": 0.548, "Ga 4p": 0.015}}, "gap_eV": {"r²SCAN": 2.886, "HSE06": 4.015, "dielectric-dependent hybrid": 4.862, "that hybrid with spin–orbit coupling": 4.863}, "structure_before_relaxing_A": {"symbols": ["O", "O", "O", "O", "O", "O", "O", "O", "O", "O", "O", "O", "In", "Ga", "Ga", "Ga", "Ga", "Ga", "Ga", "Ga"], "cell": [[12.254, 0.0, 0.0], [0.0, 3.039, 0.0], [-1.362959, 0.0, 5.754953]], "positions": [[1.871985, 0.0, 0.633045], [7.998985, 1.5195, 0.633045], [5.727704, 0.0, 1.479023], [11.854704, 1.5195, 1.479023], [9.538445, 0.0, 2.514914], [3.411445, 1.5195, 2.514914], [1.352596, 0.0, 3.240038], [7.479596, 1.5195, 3.240038], [5.163338, 0.0, 4.27593], [-0.963662, 1.5195, 4.27593], [9.019057, 0.0, 5.121908], [2.892057, 1.5195, 5.121908], [7.659671, 0.0, 1.807055], [1.532671, 1.5195, 1.807055], [3.23137, 0.0, 3.947898], [9.35837, 1.5195, 3.947898], [10.871733, 0.0, 1.179765], [4.744733, 1.5195, 1.179765], [0.019308, 0.0, 4.575187], [6.146308, 1.5195, 4.575187]]}, "structure_after_relaxing_A": {"symbols": ["O", "O", "O", "O", "O", "O", "O", "O", "O", "O", "O", "O", "In", "Ga", "Ga", "Ga", "Ga", "Ga", "Ga", "Ga"], "cell": [[12.254, 0.0, 0.0], [0.0, 3.039, 0.0], [-1.348804, 0.0, 5.770142]], "positions": [[1.914232, -0.0, 0.655582], [8.081377, 1.5195, 0.494551], [5.555045, -0.0, 1.369079], [11.887179, 1.5195, 1.488186], [9.664921, 0.0, 2.616802], [3.373183, 1.5195, 2.511165], [1.341312, -0.0, 3.234414], [7.525289, 1.5195, 3.375339], [5.130381, -0.0, 4.235739], [-0.883006, 1.5195, 4.35643], [9.134903, -0.0, 5.192233], [2.839735, 1.5195, 5.059643], [7.617232, -0.0, 1.838399], [1.504669, 1.5195, 1.83345], [3.221014, 0.0, 3.899001], [9.467728, 1.5195, 4.037418], [10.899657, -0.0, 1.215373], [4.568241, 1.5195, 1.082777], [0.099043, -0.0, 4.63752], [6.109826, 1.5195, 4.568321]]}}, {"material": "β-AlIn₀.₂₅Ga₀.₇₅O₃", "is_an_ordered_model_of_an_alloy": true, "strains_along_the_cell_vectors_in_the_plane_percent": [0.34, 0.6], "principal_strains_in_the_plane_percent": [0.34, 0.6], "strain_along_the_growth_percent": 0.02, "mean_bonds_A": {"In–O": 2.133, "Al–O": 1.958, "Ga–O in tetrahedra": 1.843, "Al–O in tetrahedra": 1.798}, "electronic_permittivity_r2scan": 3.4, "share_of_exact_exchange": 0.294, "orbitals_of_the_edges_r2scan": {"valence": {"O 2p": 0.98, "Al 3p": 0.007}, "conduction": {"O 2s": 0.285, "O 2p": 0.09, "In 5s": 0.163, "Al 3s": 0.141, "Al 3p": 0.008, "Ga 4s": 0.298, "Ga 4p": 0.011}}, "gap_eV": {"r²SCAN": 3.428, "HSE06": 4.528, "dielectric-dependent hybrid": 5.705, "that hybrid with spin–orbit coupling": 5.706}, "structure_before_relaxing_A": {"symbols": ["O", "O", "O", "O", "O", "O", "O", "O", "O", "O", "O", "O", "In", "Al", "Al", "Al", "Ga", "Ga", "Al", "Ga"], "cell": [[12.254, 0.0, 0.0], [0.0, 3.039, 0.0], [-1.336968, 0.0, 5.59338]], "positions": [[1.874844, 0.0, 0.615272], [8.001844, 1.5195, 0.615272], [5.734383, 0.0, 1.437499], [11.861383, 1.5195, 1.437499], [9.549803, 0.0, 2.444307], [3.422803, 1.5195, 2.444307], [1.367229, 0.0, 3.149073], [7.494229, 1.5195, 3.149073], [5.182649, 0.0, 4.155881], [-0.944351, 1.5195, 4.155881], [9.042189, 0.0, 4.978108], [2.915189, 1.5195, 4.978108], [7.667832, 0.0, 1.756321], [1.540832, 1.5195, 1.756321], [3.2492, 0.0, 3.837059], [9.3762, 1.5195, 3.837059], [10.877062, 0.0, 1.146643], [4.750062, 1.5195, 1.146643], [0.039971, 0.0, 4.446737], [6.166971, 1.5195, 4.446737]]}, "structure_after_relaxing_A": {"symbols": ["O", "O", "O", "O", "O", "O", "O", "O", "O", "O", "O", "O", "In", "Al", "Al", "Al", "Ga", "Ga", "Al", "Ga"], "cell": [[12.254, 0.0, 0.0], [0.0, 3.039, 0.0], [-1.364949, 0.0, 5.610081]], "positions": [[1.808498, -0.0, 0.628786], [8.062343, 1.5195, 0.449334], [5.549561, -0.0, 1.362274], [11.947507, 1.5195, 1.499186], [9.696151, 0.0, 2.585628], [3.280902, 1.5195, 2.424053], [1.323047, 0.0, 3.18944], [7.573299, 1.5195, 3.324732], [5.024516, -0.0, 4.069079], [-0.863405, 1.5195, 4.240755], [9.226523, 0.0, 5.025425], [2.862748, 1.5195, 4.87673], [7.638249, 0.0, 1.789975], [1.497318, 1.5195, 1.775201], [3.146693, -0.0, 3.775803], [9.518249, 1.5195, 3.940424], [10.962778, 0.0, 1.209704], [4.560735, 1.5195, 1.061605], [0.041954, 0.0, 4.493204], [6.032838, 1.5195, 4.379474]]}}], "superlattice": {"thicknesses_A": {"β-AlIn₀.₂₅Ga₀.₇₅O₃": 14.0, "β-In₀.₂₅Ga₁.₇₅O₃": 14.4}, "atoms_held": [1, 4, 7, 10, 13, 16, 19, 21, 23, 25, 26, 28, 31, 34, 37, 39, 41, 44, 46, 48, 51, 53, 54, 56, 58, 60, 63, 66, 69, 72, 75, 78, 80, 82, 85, 88, 91, 93, 95, 98], "structure_before_relaxing_A": {"symbols": ["O", "O", "O", "O", "O", "O", "O", "O", "O", "O", "O", "O", "O", "O", "O", "O", "O", "O", "O", "O", "O", "O", "O", "O", "O", "O", "O", "O", "O", "O", "In", "In", "In", "Al", "Al", "Al", "Al", "Al", "Al", "Al", "Ga", "Ga", "Ga", "Ga", "Ga", "Ga", "Al", "Al", "Ga", "Ga", "O", "O", "O", "O", "O", "O", "O", "O", "O", "O", "O", "O", "O", "O", "O", "O", "O", "O", "O", "O", "O", "O", "O", "O", "O", "O", "O", "O", "O", "O", "In", "In", "Ga", "Ga", "Ga", "Ga", "Ga", "Ga", "Ga", "Ga", "Ga", "Ga", "Ga", "Ga", "Ga", "Ga", "Ga", "Ga", "Ga", "Ga"], "cell": [[12.254, 0.0, 0.0], [0.0, 3.039, 0.0], [5.469618, 0.0, 28.450558]], "positions": [[1.808498, 0.0, 0.628786], [12.697549, 0.0, 6.238867], [11.3326, 0.0, 11.848948], [8.062343, 1.5195, 0.449334], [6.697394, 1.5195, 6.059415], [5.332445, 1.5195, 11.669496], [5.549561, 0.0, 1.362274], [4.184612, 0.0, 6.972355], [2.819663, 0.0, 12.582436], [11.947507, 1.5195, 1.499186], [10.582558, 1.5195, 7.109267], [9.217609, 1.5195, 12.719348], [9.696151, 0.0, 2.585628], [8.331202, 0.0, 8.195709], [6.966253, 0.0, 13.80579], [3.280902, 1.5195, 2.424053], [1.915953, 1.5195, 8.034134], [12.805004, 1.5195, 13.644215], [1.323047, 0.0, 3.18944], [12.212098, 0.0, 8.799521], [7.573299, 1.5195, 3.324732], [6.20835, 1.5195, 8.934813], [5.024516, 0.0, 4.069079], [3.659567, 0.0, 9.67916], [11.390595, 1.5195, 4.240755], [10.025646, 1.5195, 9.850836], [9.226523, 0.0, 5.025425], [7.861574, 0.0, 10.635506], [2.862748, 1.5195, 4.87673], [13.751799, 1.5195, 10.486811], [7.638249, 0.0, 1.789975], [6.2733, 0.0, 7.400056], [4.908351, 0.0, 13.010137], [1.497318, 1.5195, 1.775201], [12.386369, 1.5195, 7.385282], [11.02142, 1.5195, 12.995363], [3.146693, 0.0, 3.775803], [14.035744, 0.0, 9.385884], [9.518249, 1.5195, 3.940424], [8.1533, 1.5195, 9.550505], [10.962778, 0.0, 1.209704], [9.597829, 0.0, 6.819785], [8.23288, 0.0, 12.429866], [4.560735, 1.5195, 1.061605], [3.195786, 1.5195, 6.671686], [14.084837, 1.5195, 12.281767], [12.295954, 0.0, 4.493204], [10.931005, 0.0, 10.103285], [6.032838, 1.5195, 4.379474], [4.667889, 1.5195, 9.989555], [10.081457, 0.0, 17.565855], [8.732653, 0.0, 23.335997], [3.994602, 1.5195, 17.404824], [14.899798, 1.5195, 23.174966], [13.72227, 0.0, 18.279352], [12.373466, 0.0, 24.049494], [7.800404, 1.5195, 18.398459], [6.4516, 1.5195, 24.168601], [5.578146, 0.0, 19.527075], [16.483342, 0.0, 25.297217], [11.540408, 1.5195, 19.421438], [10.191604, 1.5195, 25.19158], [10.857341, 0.0, 14.374545], [9.508537, 0.0, 20.144687], [8.159733, 0.0, 25.914829], [4.787318, 1.5195, 14.51547], [15.692514, 1.5195, 20.285612], [14.34371, 1.5195, 26.055754], [14.64641, 0.0, 15.37587], [13.297606, 0.0, 21.146012], [11.948802, 0.0, 26.916154], [8.633023, 1.5195, 15.496561], [7.284219, 1.5195, 21.266703], [5.935415, 1.5195, 27.036845], [6.396932, 0.0, 16.332364], [5.048128, 0.0, 22.102506], [15.953324, 0.0, 27.872648], [12.355764, 1.5195, 16.199774], [11.00696, 1.5195, 21.969916], [9.658156, 1.5195, 27.740058], [15.784457, 0.0, 18.748672], [14.435653, 0.0, 24.518814], [9.671894, 1.5195, 18.743723], [8.32309, 1.5195, 24.513865], [12.737043, 0.0, 15.039132], [11.388239, 0.0, 20.809274], [10.039435, 0.0, 26.579416], [6.729757, 1.5195, 15.177549], [5.380953, 1.5195, 20.947691], [16.286149, 1.5195, 26.717833], [6.812882, 0.0, 18.125646], [5.464078, 0.0, 23.895788], [12.735466, 1.5195, 17.99305], [11.386662, 1.5195, 23.763192], [9.615072, 0.0, 15.777651], [8.266268, 0.0, 21.547793], [6.917464, 0.0, 27.317935], [3.371855, 1.5195, 15.708452], [14.277051, 1.5195, 21.478594], [12.928247, 1.5195, 27.248736]]}, "structure_after_relaxing_A": {"symbols": ["O", "O", "O", "O", "O", "O", "O", "O", "O", "O", "O", "O", "O", "O", "O", "O", "O", "O", "O", "O", "O", "O", "O", "O", "O", "O", "O", "O", "O", "O", "In", "In", "In", "Al", "Al", "Al", "Al", "Al", "Al", "Al", "Ga", "Ga", "Ga", "Ga", "Ga", "Ga", "Al", "Al", "Ga", "Ga", "O", "O", "O", "O", "O", "O", "O", "O", "O", "O", "O", "O", "O", "O", "O", "O", "O", "O", "O", "O", "O", "O", "O", "O", "O", "O", "O", "O", "O", "O", "In", "In", "Ga", "Ga", "Ga", "Ga", "Ga", "Ga", "Ga", "Ga", "Ga", "Ga", "Ga", "Ga", "Ga", "Ga", "Ga", "Ga", "Ga", "Ga"], "cell": [[12.254, 0.0, 0.0], [0.0, 3.039, 0.0], [5.469618, 0.0, 28.450558]], "positions": [[1.848178, -0.0, 0.693092], [12.697549, 0.0, 6.238867], [11.339105, 0.0, 11.832572], [8.087873, 1.5195, 0.448736], [6.697394, 1.5195, 6.059415], [5.322071, 1.5195, 11.674878], [5.549591, 0.0, 1.342054], [4.184612, 0.0, 6.972355], [2.819626, -0.0, 12.588843], [11.951985, 1.5195, 1.467027], [10.582558, 1.5195, 7.109267], [9.215718, 1.5195, 12.727232], [9.701305, 0.0, 2.583699], [8.331202, 0.0, 8.195709], [6.944384, 0.0, 13.78925], [3.290937, 1.5195, 2.446631], [1.915953, 1.5195, 8.034134], [12.821554, 1.5195, 13.621506], [1.321759, -0.0, 3.196347], [12.212098, 0.0, 8.799521], [7.571771, 1.5195, 3.318162], [6.20835, 1.5195, 8.934813], [5.029547, 0.0, 4.066533], [3.659567, 0.0, 9.67916], [11.393952, 1.5195, 4.232041], [10.025646, 1.5195, 9.850836], [9.226523, 0.0, 5.025425], [7.864737, 0.0, 10.636281], [2.862748, 1.5195, 4.87673], [13.756661, 1.5195, 10.481512], [7.640031, 0.0, 1.78291], [6.2733, 0.0, 7.400056], [4.895683, -0.0, 13.018351], [1.497298, 1.5195, 1.810317], [12.386369, 1.5195, 7.385282], [11.028444, 1.5195, 12.976824], [3.156868, -0.0, 3.783309], [14.035744, 0.0, 9.385884], [9.518966, 1.5195, 3.938267], [8.1533, 1.5195, 9.550505], [10.955297, 0.0, 1.193964], [9.597829, 0.0, 6.819785], [8.232785, -0.0, 12.436604], [4.55062, 1.5195, 1.066404], [3.195786, 1.5195, 6.671686], [14.100544, 1.5195, 12.273635], [12.295954, 0.0, 4.493204], [10.929377, 0.0, 10.097485], [6.032838, 1.5195, 4.379474], [4.667475, 1.5195, 9.994629], [10.089534, 0.0, 17.568821], [8.732653, 0.0, 23.335997], [3.979248, 1.5195, 17.404638], [14.899798, 1.5195, 23.174966], [13.72227, 0.0, 18.279352], [12.372313, -0.0, 24.054792], [7.800404, 1.5195, 18.398459], [6.449224, 1.5195, 24.165731], [5.578146, 0.0, 19.527075], [16.483766, 0.0, 25.295166], [11.540408, 1.5195, 19.421438], [10.186283, 1.5195, 25.187754], [10.853333, 0.0, 14.345007], [9.508537, 0.0, 20.144687], [8.151159, -0.0, 25.914403], [4.789074, 1.5195, 14.54775], [15.692514, 1.5195, 20.285612], [14.345736, 1.5195, 26.045552], [14.6173, -0.0, 15.37959], [13.297606, 0.0, 21.146012], [11.931507, 0.0, 26.903238], [8.639985, 1.5195, 15.528698], [7.284219, 1.5195, 21.266703], [5.943976, 1.5195, 27.028402], [6.392269, -0.0, 16.349682], [5.048128, 0.0, 22.102506], [15.97029, 0.0, 27.865966], [12.338, 1.5195, 16.196675], [11.00696, 1.5195, 21.969916], [9.629607, 1.5195, 27.730125], [15.784457, 0.0, 18.748672], [14.437613, 0.0, 24.511794], [9.671894, 1.5195, 18.743723], [8.316646, 1.5195, 24.510503], [12.707417, -0.0, 15.032145], [11.388239, 0.0, 20.809274], [10.023705, 0.0, 26.567244], [6.739017, 1.5195, 15.206565], [5.380953, 1.5195, 20.947691], [16.296494, 1.5195, 26.707929], [6.817356, -0.0, 18.133951], [5.464078, 0.0, 23.895788], [12.733007, 1.5195, 17.989482], [11.386662, 1.5195, 23.763192], [9.634508, 0.0, 15.772019], [8.266268, 0.0, 21.547793], [6.92078, -0.0, 27.335231], [3.350348, 1.5195, 15.7109], [14.277051, 1.5195, 21.478594], [12.915073, 1.5195, 27.21238]]}}, "run_times": ["r²SCAN relaxation of a strained layer in the DFT code (20 atoms): 48 s on 16 vCPUs (AMD EPYC).", "r²SCAN bands and permittivity of a strained layer in the DFT code (20 atoms): 403 s on 16 vCPUs (AMD EPYC).", "r²SCAN, HSE06, dielectric-dependent hybrid and spin–orbit levels of a strained layer in the DFT code (20 atoms): 144 s on 16 vCPUs (Intel Xeon).", "r²SCAN relaxation of a strained layer in the DFT code (20 atoms): 57 s on 16 vCPUs (Intel Xeon).", "r²SCAN bands and permittivity of a strained layer in the DFT code (20 atoms): 188 s on 16 vCPUs (AMD EPYC).", "r²SCAN, HSE06, dielectric-dependent hybrid and spin–orbit levels of a strained layer in the DFT code (20 atoms): 96 s on 16 vCPUs (AMD EPYC).", "r²SCAN relaxation of the superlattice (100 atoms): 93 s on 16 vCPUs (Intel Xeon)."]}